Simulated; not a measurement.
{"formula": "PrGdCl3", "space_group": "C2/m", "property": "band gap", "method": {"name": "HSE06, without phonons or spin–orbit coupling", "program": "our DFT code", "known_error": "In our tests on six semiconductors with 4f electrons in the core, HSE06's gap was narrower than the measured one, mostly an edge of absorption, by 0.35 eV on average and by up to 0.6."}, "notes": ["HSE06's band edges were sought on its k-mesh, at points where the ground state's bands lie at or near their edges, and where its own levels pointed to a narrower gap. So a place that symmetry doesn't fix is usually taken from those bands, and is only rough.", "Real 4f levels can lie within the gap, and absorb light below it.", "HSE06 with spin–orbit coupling isn't set up here for magnets.", "Coordinates of k are in the reciprocal axes of the conventional cell.", "The remaining notes are on the crystal's structure and ground state.", "Pr is calculated as trivalent, with its 4f electrons held in the core, so their moment and levels are left out. Its PAW file is pslibrary's, regenerated with an added f projector that was set by agreement with VASP.", "r²SCAN+rVV10 can choose the wrong magnetic order, or give one to a crystal that really has none."], "structure": {"cell": {"a": 15.37, "b": 3.95, "c": 10.354, "beta": 117.67}, "sites": [["Pr", "4i", 0.1367, 0, 0.2923], ["Gd", "4i", 0.4059, 0, 0.0532], ["Cl", "4i", 0.0557, 0, 0.7389], ["Cl", "4i", 0.2306, 0, 0.1137], ["Cl", "4i", 0.3452, 0, 0.487]], "relaxed_in": "r²SCAN+rVV10", "starting_structure": "a calculated one from the Open Quantum Materials Database"}, "values": {"band_gap_eV": 1.24, "gap_type": "indirect, but nearly direct", "valence_top_at": "near k = (0, 0.36, 0.5)", "conduction_bottom_at": "zone-boundary point k = (1, 0, −0.5)", "least_direct_gap_eV": 1.26, "least_direct_gap_at": "zone-boundary point k = (1, 0, −0.5)", "band_gap_with_spin_orbit_eV": null}, "ground_state": {"method": "r²SCAN+rVV10", "program": "our DFT code", "energy_above_hull_meV_per_atom": 0, "band_gap_eV": 0.85, "magnetic_order_without_the_4f_moments_of_Pr": "antiferromagnetic"}, "run_times": {"this_property": ["Our DFT code, HSE06 single point with band energies (10 atoms, 36 k-points, bands at 7 k-points, spin-polarised): 6.4 min on 16 vCPUs (Intel Xeon).", "Our DFT code, PBEsol+U single point (10 atoms, 16 k-points, spin-polarised): 23 s on 4 vCPUs (Intel Xeon).", "Our DFT code, HSE06 single point (10 atoms, 36 k-points, spin-polarised): 4.5 min on 16 vCPUs (Intel Xeon).", "Together these used 2.9 vCPU-hours."]}}